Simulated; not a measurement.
{"formula": "TiFeRhSn", "space_group": "F-43m", "property": "orbital make-up of the electronic states", "method": {"name": "r²SCAN, with Löwdin's projections of the states", "program": "our DFT code", "known_error": "In our tests on 61 crystals, our DFT code and VASP agreed within 0.05 eV on a centre and 1 point on a share nine times in ten, but another choice of orbitals often changes a share by 10 to 60% of itself, and typically moves a centre by 0.1 eV, or by 0.3 for an early metal's d and 0.7 for a metal's p."}, "notes": ["Our DFT code projects the states on free atoms' orbitals, made orthogonal by Löwdin's method, and our own script averages over energy, so counts and shares are approximate.", "A shell's centre is the mean energy of the middle 80% of its filled states, over all its element's atoms, and its marks are the means around their 10% and 90% points. Its count includes its share of the bonds, so a formally empty shell has one too.", "Energies are from the Fermi level, and states are counted down to −12 eV, or −17 for Ti 3d, Sn 5s and Sn 5p. A shell may have gaps between its marks, so its centre is a mean and needn't be a level. Weight in a distant band can pull a mark far out, and the centre too.", "Densities of states are of both spins, and are converged to about 5%, except beside narrow peaks and in dips. Those at the Fermi level are averaged over about 0.1 eV, so beside a steep edge they take in its tail.", "The rest of the states lies in shells that aren't named, such as most elements' outer s, or in no orbital, as between the atoms. Most metals' empty p shells aren't projected on, so their neighbours' counts and shares take in part of that weight.", "These states are calculated without spin–orbit coupling, which would split Sn 5p.", "The remaining notes are on the crystal's structure and ground state.", "r²SCAN puts the magnetic metals Cr, Fe and Co too low in energy beside many of their compounds, so one that has been made can seem unstable, most of all where that element is among its competing phases. r²SCAN puts grey tin, the reference for Sn, about 0.1 eV per atom too far below white tin, the metal (against the real difference in Mehl et al., arXiv:2010.07168). So a metal's formation energy can be about 0.1 eV too high for each Sn atom, as our fit to measured intermetallics also finds, with a wide scatter. That changes its energy above the hull only where elemental Sn is a competing phase.", "r²SCAN can give a metal moments that are too large, or that the real one lacks, and can choose the wrong order."], "caution": "The crystal's structure or ground state is in some doubt; see the notes after the results.", "values": {"filled_shells": {"Ti 3d": {"electrons_per_atom": 2.8, "centre_eV": -2.19, "lower_mark_eV": -5.0, "upper_mark_eV": -0.5}, "Fe 3d": {"electrons_per_atom": 6.9, "centre_eV": -1.9, "lower_mark_eV": -3.8, "upper_mark_eV": -0.5}, "Rh 4d": {"electrons_per_atom": 8.4, "centre_eV": -3.15, "lower_mark_eV": -4.9, "upper_mark_eV": -1.4}, "Sn 5s": {"electrons_per_atom": 1.3, "centre_eV": -8.85, "lower_mark_eV": -9.9, "upper_mark_eV": -4.6}, "Sn 5p": {"electrons_per_atom": 3.1, "centre_eV": -3.98, "lower_mark_eV": -5.9, "upper_mark_eV": -1.2}}, "states_at_the_fermi_level_per_eV_per_atom": 0.34, "mean_states_per_eV_per_atom_in_ranges_from_the_fermi_level": {"−1.5 to 0 eV": 0.89, "−0.3 to 0 eV": 0.59, "0 to 0.3 eV": 0.32, "0 to 1.5 eV": 0.69}, "shares_at_the_fermi_level_percent": {"Fe 3d": 37, "Ti 3d": 26, "Rh 4d": 19, "Sn 5p": 10, "Sn 5s": 1, "the rest": 7}, "states_at_the_fermi_level_per_eV_per_atom_of_its_element": {"Ti 3d": 0.36, "Fe 3d": 0.5, "Rh 4d": 0.26, "Sn 5s": 0.013, "Sn 5p": 0.14}}, "structure": {"cell": {"a": 6.221}, "sites": [["Ti", "4a", 0, 0, 0], ["Fe", "4c", 0.25, 0.25, 0.25], ["Rh", "4d", 0.75, 0.75, 0.75], ["Sn", "4b", 0.5, 0.5, 0.5]], "relaxed_in": "r²SCAN", "starting_structure": "a calculated one from the Open Quantum Materials Database"}, "ground_state": {"method": "r²SCAN", "program": "our DFT code", "energy_above_hull_meV_per_atom": 45, "magnetic_order": "antiferromagnetic"}, "notes_on_the_results": {"notes": ["Within 1.5 eV of the Fermi level the density of states, per eV and atom and averaged over about 0.1 eV, is highest (1.88) at +1.45 eV. Within 1.5 eV of the Fermi level it is lowest (0.31) at +0.15 eV.", "The remaining notes are on the crystal's structure and ground state.", "In its magnetic order, a distortion strains the crystal by up to 0.4%, which is averaged out in the structure that is given."]}, "run_times": {"this_property": ["Our DFT code, r²SCAN single point with density of states (8 atoms, 384 k-points, 2,475-point k-mesh for the density of states, spin-polarised): 37 s on 16 vCPUs (AMD EPYC)."]}}